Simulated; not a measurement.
{"formula": "Ba6TlSb2I3", "space_group": "C2/m", "property": "Mössbauer parameters", "of": {"nucleus": "121Sb"}, "method": {"name": "r²SCAN+rVV10", "program": "dft", "known_error": "In our tests its isomer shifts missed 16 measured ones by 0.5 mm/s on average, and its quadrupole couplings missed 83 measured ones of various elements, three of them Sb's, by 10% in the median."}, "notes": ["The parameters are for atoms at rest. Velocities are for the γ ray of 37.13 keV. The coupling is eQVzz, for the ground level's tabulated quadrupole moment Q of −543 mb (Stone, IAEA, INDC(NDS)-0833, 2021).", "The hyperfine field rests on the calculated magnetic order, leaves out its orbital and dipolar parts, and isn't given as a value. At Sb in Pd₂MnSb it was 15% too large (Phys. Rev. C 13, OSTI 7362589).", "The isomer shift is against InSb, from the density at the nucleus by a straight line that is fitted to the measured shifts of 16 sites. In our tests that line put InSb itself at +0.47 mm/s, and not at zero. How well it ranks similar crystals hasn't been tested.", "Spin–orbit coupling is left out, which can move the gradients at and beside Tl, Sb and I. In our tests it moved some heavy elements' by next to nothing, and Bi's in Bi₂Se₃ by over half.", "The gradients are those of the magnetic state, whose order, uneven filling of the orbitals or slight distortion can give a site a gradient or an asymmetry that the structure's symmetry forbids.", "The remaining notes are on the crystal's structure and ground state.", "r²SCAN+rVV10 can choose the wrong magnetic order, or give one to a crystal that really has none."], "caution": "The crystal's structure or ground state is in some doubt; see the notes after the results.", "structure": {"cell": {"a": 22.061, "b": 4.97, "c": 10.215, "beta": 104.31}, "sites": [["Ba", "4i", 0.1613, 0, 0.0995], ["Ba", "4i", 0.1745, 0, 0.566], ["Ba", "4i", 0.4955, 0, 0.7573], ["Tl", "2a", 0, 0, 0], ["Sb", "4i", 0.3354, 0, 0.6682], ["I", "2c", 0, 0, 0.5], ["I", "4i", 0.331, 0, 0.1676]], "relaxed_in": "r²SCAN+rVV10", "starting_structure": "a calculated one from the Alexandria database"}, "values": {"sites": {"Sb": {"isomer_shift_mm_per_s": 1.11, "quadrupole_coupling_mm_per_s": -1.88, "Vzz_1e21_V_per_m2": 4.28, "asymmetry": 0.51, "Vzz_axis": "at 56° to its shortest bond (to Ba)", "contact_hyperfine_field_T": null}}}, "ground_state": {"method": "r²SCAN+rVV10", "program": "dft", "energy_above_hull_meV_per_atom": 41, "magnetic_order": "antiferromagnetic"}, "notes_on_the_results": {"notes": ["At Sb the calculation gives a contact hyperfine field of size 0.1 T.", "By Löwdin's projections, Sb's valence shell holds 1.52 s and 4.04 p electrons, of which the p orbital along the axis of Vzz holds 1.36 electrons, and the two across it 1.34 each on average. These counts move charge from anions to cations, so they compare only between sites with like neighbours, and to about 0.03 electron. In our tests an imbalance of under 0.2 electron followed the gradient poorly. In a few test crystals an s electron was worth about −19 mm/s of shift, and a p electron +1.", "The remaining notes are on the crystal's structure and ground state.", "The ground state's band edges weren't searched for again with spin–orbit coupling, so its gap with that may be too wide.", "In r²SCAN+rVV10, a gap as narrow as this crystal's is often half the real one, or less."]}, "run_times": {"this_property": ["r²SCAN+rVV10 single point with electric field gradients (24 atoms, 48 k-points, spin-polarised): 15 min on 16 vCPUs (Intel Xeon).", "r²SCAN+rVV10 single point (24 atoms, 48 k-points, spin-polarised): 6.4 min on 16 vCPUs (Intel Xeon).", "Together these used 5.7 vCPU-hours."]}}